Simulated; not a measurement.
{"formula": "CdS", "space_group": "F-43m", "property": "a dopant's or impurity's charge states, levels and formation energy", "of": {"defect": "Sc on Cd's site"}, "series": ["Guests on Cd's site in CdS (F-43m)", "Sc on Cd's site in different crystals"], "results": {"r²SCAN": {"method": {"name": "r²SCAN supercell at one k-point, searched from several starting structures in PBEsol, corrected for its size, and set against HSE06's band edges, with the energies of the states that are stable or nearly so from a larger supercell of 128 atoms", "program": "VASP 6.6.1 for the supercells and the alignment of the band edges, and our DFT code for the host's permittivities, gap in HSE06 and competing phases, with our own scripts for the search, the relaxations and the size correction", "known_error": "As it's run here, 16 levels of single donors were 0.12 eV from measured ones on average, or 39% of their mean depth. It gave no value for 4 more, which may be the harder ones. The tests of the method as it's run here weren't blind: the calculation, and our rules for which values count, were refined after results on those cases had been seen, though nothing was fitted to them. With earlier builds and no larger supercell, a blind test missed our pass mark on 20 donors, whose depths were 0.15 eV from measured ones on average (75% of the mean depth). Formation energies were checked only for 8 interstitial 3d metals in Si, and were 0.43 eV (16%) from measured ones on average, and mostly too low.", "formation_energies": "They are VASP's, all lowered by 0.01 eV, which is our DFT code's difference from it on single points at a charge of +1, each with its own elements. That is because VASP's PAW files here are lighter."}, "values": {"host_band_gap_in_HSE06_eV": 2.11, "stable_charges": [1, 0], "further_charges_may_be_stable": true, "transition_levels": [{"charges": "+1/0", "rests_on": "a hydrogen-like model with r²SCAN's band mass", "above_valence_band_eV": 2.08, "below_conduction_band_eV": 0.03, "kind": "shallow donor"}], "formation_energy_with_fermi_level_at_valence_band_top_eV": {"+1": -1.07, "0": 1.01}, "formation_energy_with_fermi_level_in_mid_gap_eV": -0.02, "growth_for_these_energies": {"favours_the_defect": "most", "chemical_potentials_from_elements_at_0_K_eV": {"Sc": -3.16, "Cd": 0.0}, "in_equilibrium_with": ["elemental Cd", "solid CdSc₂S₄ from the Materials Project"]}}, "bader_charges": {"method": "Bader's partition of r²SCAN's density in our DFT code, on VASP's structures and spins, in units of e. They are usually much smaller than formal charges.", "by_the_cell's_charge": {"+1": {"guest": 1.87, "atom_that_it_replaces": 0.94, "nearest_neighbours": [{"element": "S", "count": 4, "mean_charge": -1.06, "in_the_perfect_crystal": -0.94}]}}}, "second_code": {"method": "Our DFT code repeated the stable states in r²SCAN as single points on VASP's structures and spins, with its own PAW files and its own energies of the elements. It then searched each for a lower electronic state, with the spin free and the atoms held. The structures, the band edges, any change in a larger supercell and any hydrogen-like estimate are taken from the first calculation, so those aren't checked.", "formation_energy_from_the_elements_in_mid_gap": {"VASP_eV": -3.17, "dft_eV": -3.17, "difference_as_percent": -0.3}, "search_by_charge": {"+1": "It found no state more than 0.05 eV lower."}}}, "HSE06": {"method": {"name": "HSE06 supercell at one k-point, with the atoms relaxed from where r²SCAN left them after a search in PBEsol, and corrected for its size, with r²SCAN's changes of energy in a larger supercell of 128 atoms", "program": "Our DFT code, after the semilocal runs in VASP 6.6.1, with our own scripts for the search, the relaxations and the size correction", "known_error": "As it's run here, 19 levels of single donors were 0.10 eV from measured ones on average, or 32% of their mean depth. It gave no value for 1 more, which may be the harder ones. The tests of the method as it's run here weren't blind: the calculation, and our rules for which values count, were refined after results on those cases had been seen, though nothing was fitted to them. With an earlier build of VASP, no larger supercell and the atoms held, a blind test missed our pass mark on 20 donors, whose depths were 0.13 eV from measured ones on average (59% of the mean depth)."}, "values": {"host_band_gap_eV": 2.11, "stable_charges": [1, 0], "further_charges_may_be_stable": true, "transition_levels": [{"charges": "+1/0", "rests_on": "a hydrogen-like model with r²SCAN's band mass", "above_valence_band_eV": 2.08, "below_conduction_band_eV": 0.03, "kind": "shallow donor"}]}}, "DD-RSH-CAM": {"method": {"name": "DD-RSH-CAM supercell at one k-point, with the atoms relaxed from where r²SCAN left them after a search in PBEsol, and corrected for its size, with r²SCAN's changes of energy in a larger supercell of 128 atoms", "program": "Our DFT code, after the semilocal runs in VASP 6.6.1, with our own scripts for the search, the relaxations and the size correction", "known_error": "As it's run here, 20 levels of single donors were 0.15 eV from measured ones on average, or 50% of their mean depth, and mostly too deep. The tests of the method as it's run here weren't blind: the calculation, and our rules for which values count, were refined after results on those cases had been seen, though nothing was fitted to them. With an earlier build of VASP, no larger supercell and the atoms held, a blind test missed our pass mark on 17 donors, whose depths were 0.19 eV from measured ones on average (79% of the mean depth)."}, "values": {"host_band_gap_eV": 2.68, "stable_charges": [1, 0], "further_charges_may_be_stable": true, "transition_levels": [{"charges": "+1/0", "rests_on": "a hydrogen-like model with r²SCAN's band mass", "above_valence_band_eV": 2.65, "below_conduction_band_eV": 0.03, "kind": "shallow donor"}]}}}, "agreement": "The functionals r²SCAN, HSE06 and DD-RSH-CAM agree that this defect can turn positive (a donor level), and that it is stable at a charge of +1 and 0. A level counts here however deep it is, and needn't dope the crystal. Further charges may be stable in each. The one level that can be compared is (+1/0): r²SCAN, HSE06 and DD-RSH-CAM make it shallow by the same hydrogen-like model, and differ by under 1% of the gap. These results aren't independent: the hybrids start from r²SCAN's structures and spins, or from each other's, and try no other charge, and r²SCAN takes HSE06's band edges.", "formation_energy_from_the_elements_in_mid_gap": {"about": "The guest comes from its element at 0 K, and any atom that it replaces returns to its own, so no compound limits their chemical potentials. The Fermi level is in the middle of HSE06's gap, and each method has its own lowest charge there. The elements have r²SCAN's structures and magnetic orders in each method, but for weak moments and moves worth under 0.05 eV, and any change that r²SCAN found in a larger supercell is added in each. Unless it's noted otherwise, the r²SCAN and rev-vdW-DF2 values are VASP's, shifted by our DFT code's difference from it on single points in r²SCAN. The HSE06 value comes from the same code and supercells as its levels, with no dispersion forces. The rev-vdW-DF2 value comes from single points in VASP on r²SCAN's structures and spins, at each charge within 0.5 eV of the lowest in r²SCAN. HSE06's and rev-vdW-DF2's formation energies haven't been checked against measurements. HSE06's value rests on elemental Sc, and a hybrid is poorly suited to a metal with partly filled d bands.", "r²SCAN": {"program": "VASP, shifted towards our DFT code", "charge": 1, "energy_eV": -3.17}, "HSE06": {"program": "our DFT code", "charge": 1, "energy_eV": -3.23, "by_charge_with_fermi_level_at_valence_band_top_eV": {"+1": -4.28}}, "rev-vdW-DF2": {"program": "VASP, shifted towards our DFT code", "charge": 1, "energy_eV": -3.01}, "agreement": {"on_the_sign": "they agree", "spread_eV": 0.22, "spread_as_percent_of_the_mean_size": 7}}, "explaining_quantities": {"about": "These are for the first supercell, and the charges that came out stable, except those whose energy is only an estimate. Each functional relaxes from the last one's structure, and stops once it's predicted to gain under 8 meV more (16 in r²SCAN, after its first step), so distances may be a few hundredths of an Å off its own minimum, or still the last one's. One k-point can split bonds that should be equal, by as much as 6% for a soft centre in a narrow gap, and so a splitting of that size doesn't show a real distortion. A guest's move off its site may be false too. Orbitals are Kohn–Sham ones at the supercell's one k-point, which misses the band edges, and count from that functional's own valence-band top with no correction for the cell's charge, so they aren't transition levels. The nearest atoms needn't all be bonded.", "host_band_edges_on_r²SCAN's_structure_with_the_mean_potentials_aligned": {"r²SCAN": {"valence_band_top_eV": 0.0, "conduction_band_bottom_eV": 1.53}, "HSE06": {"valence_band_top_eV": -0.39, "conduction_band_bottom_eV": 1.72}}, "host_static_permittivity_in_r²SCAN_principal_values": [9.1, 9.1, 9.1], "r²SCAN": {"moments_and_shares": "within VASP's atomic spheres", "nearest_atoms_of_the_replaced_atom_Å": {"S": [2.54, 2.54, 2.55, 2.55]}, "by_charge": {"+1": {"no_atom_moved_in_this_functional": true, "nearest_atoms_Å": {"S": [2.47, 2.47, 2.47, 2.47]}, "guest_off_its_site_Å": 0.05, "largest_move_of_a_host_atom_Å": 0.1, "the_cell's_moment_μB": 0, "highest_filled_orbital": {"eV": -0.15, "percent_on_the_guest": 1}, "lowest_empty_orbital": {"eV": 2.37, "percent_on_the_guest": 6}}}}, "HSE06": {"moments_and_shares": "Hirshfeld's and Voronoi's, in our DFT code", "nearest_atoms_of_the_replaced_atom_Å": {"S": [2.54, 2.54, 2.55, 2.55]}, "by_charge": {"+1": {"no_atom_moved_in_this_functional": true, "nearest_atoms_Å": {"S": [2.47, 2.47, 2.47, 2.47]}, "guest_off_its_site_Å": 0.05, "largest_move_of_a_host_atom_Å": 0.1, "the_cell's_moment_μB": 0, "highest_filled_orbital": {"eV": -0.17, "percent_on_the_guest": 0}, "lowest_empty_orbital": {"eV": 2.98, "percent_on_the_guest": 3}}}}, "DD-RSH-CAM": {"moments_and_shares": "Hirshfeld's and Voronoi's, in our DFT code", "nearest_atoms_of_the_replaced_atom_Å": {"S": [2.54, 2.54, 2.55, 2.55]}, "by_charge": {"+1": {"nearest_atoms_Å": {"S": [2.45, 2.45, 2.45, 2.45]}, "guest_off_its_site_Å": 0.03, "largest_move_of_a_host_atom_Å": 0.11, "the_cell's_moment_μB": 0, "highest_filled_orbital": {"eV": -0.18, "percent_on_the_guest": 0}, "lowest_empty_orbital": {"eV": 3.6, "percent_on_the_guest": 2}}}}}, "structure": {"host": {"relaxed_in": "r²SCAN", "relaxed_by": "our DFT code", "cell": {"a": 5.878}, "sites": [["Cd", "4a", 0, 0, 0], ["S", "4c", 0.25, 0.25, 0.25]], "starting_structure": "a measured one from the Crystallography Open Database"}, "defect_in_r²SCAN": {"supercell_vectors_Å": [[-8.816, 0.0, 8.816], [0.0, 8.816, 8.816], [-8.816, 8.816, 0.0]], "the_16_nearest_atoms_from_the_guest_by_charge_Å": {"+1": [["S", 1.44, -1.39, -1.45], ["S", -1.45, -1.4, 1.44], ["S", -1.42, 1.46, -1.41], ["S", 1.41, 1.47, 1.41], ["Cd", 2.96, -2.91, 0.02], ["Cd", -0.03, -2.91, -2.97], ["Cd", 0.02, -2.92, 2.96], ["Cd", -2.97, -2.91, -0.03], ["Cd", 2.94, 0.04, 2.94], ["Cd", -2.96, 0.03, -2.96], ["Cd", -2.96, 0.08, 2.96], ["Cd", 2.96, 0.08, -2.97], ["Cd", 0.02, 3.0, -2.96], ["Cd", 2.95, 3.01, -0.04], ["Cd", -0.03, 3.01, 2.95], ["Cd", -2.96, 3.01, 0.02]]}}}, "notes": {"on all the methods": ["Charges from +1 to −1 were calculated, in a supercell of 54 atoms whose images lie 12.5 Å apart. There, at one mean-value k-point, away from Γ, VASP relaxed 14 defect structures with PBEsol, and then, with r²SCAN, the best at each charge that the defect held. A relaxation stops, often at its first step in the second functional, once it is predicted to gain under 4 meV more in the first or 8 meV in the second (16 after its first step), and that gain is counted. One that runs out of steps may have up to 50 meV left. The size correction (after Kumagai and Oba) uses a static permittivity of 9.1. Of the structures in PBEsol, 4 began from random distortions, at a charge of +1. Where PBEsol left other forms near the best there, the lowest few were relaxed in r²SCAN too. That stage found no clearly lower state that is counted.", "Only the nearest neighbours are listed, so longer bonds may be left out.", "Every value leaves out spin–orbit coupling, which in r²SCAN narrows the host's gap by 0.02 eV (1%).", "The host was relaxed with its symmetry kept. On a coarser k-mesh that both codes took, VASP's gap with the supercell's PAW files differs from our DFT code's in HSE06 by −0.006 eV (−0.3%), and in DD-RSH-CAM by +0.008 eV (+0.3%).", "DD-RSH-CAM's share of exact exchange comes from the electronic permittivity in r²SCAN, and wasn't made self-consistent. Fitted to the screening in the random-phase approximation on r²SCAN's bands, its inverse range is 1.23 Å⁻¹.", "The search can still miss a lower structure. In 91 settled defects of a random sample, twelve further random starting structures at each charge that they held lowered the least energy at some Fermi level by over 0.1 eV in 11, in r²SCAN's first supercell. The median of those falls was 0.4 eV (17% of the gap), and the largest 1.9 eV. Counting unstable charges too, 27 of 424 states fell by over 0.1 eV. This record's values include no such further random structures.", "To scale any error here, 0.1 eV is 4.7% of this crystal's gap in HSE06. The tests and other runs of ours that the methods' notes cite mostly used earlier builds of the programs."], "on r²SCAN": ["Aligned by the mean electrostatic potential, HSE06's valence-band top lies 0.39 eV below r²SCAN's, and its conduction-band bottom 0.19 eV above r²SCAN's, whose gap is 1.53 eV with the supercell's settings. Unless it is said below, a deep level stays put while those edges move, so its depth changes by that edge's shift.", "With r²SCAN, VASP also relaxed the states that are stable or nearly so in a larger supercell, of 128 atoms whose images lie 16.6 Å apart, and corrected them likewise. That changed their energies by 0.00 eV at +1. The results include those changes, while the structures are the first cell's. Any other charge takes the change of the nearest one that was repeated. Counting from the valence-band top, the first cell alone gave (+1/0) shallow, about 0.027 eV from the conduction-band bottom by a hydrogen-like model.", "The level (+1/0) is shallow: no deeper state of its electron was found by a search that began in PBEsol, and a hydrogen-like model with a calculated band mass of 0.17 free-electron masses binds it by roughly 0.027 eV.", "At a charge of +1, it has 4 S at 2.47 Å, where Cd had 4 S at 2.55 Å.", "Where Sc has a partly filled d or f shell, its levels are less sure, since r²SCAN misplaces such a shell. At a charge of −1 the extra electrons spread widely from each of the search's usual starting structures that settled in PBEsol, whose conduction band lies too low. So four distorted starting structures were relaxed again at a k-point where that band lies 0.78 eV higher. None gave a settled structure with those electrons localised in the gap. A DX centre isn't ruled out.", "With the Fermi level less than 1.07 eV above the valence-band top its energy is below zero, so it would form until it had pushed the Fermi level back.", "The chemical potentials rest on energies at 0 K in r²SCAN, by our DFT code, of the elements, the host and any competing phases, each relaxed within its symmetry and searched for lower magnetic states in small cells. Those phases were picked from lists of known and predicted crystals by earlier calculations and learned potentials' estimates, so one may have been missed. Unmeasured cells that seem to be only the host with a little of the guest weren't counted."], "on HSE06": ["Our DFT code then relaxed the perfect cell and two of the defect's structures in HSE06, on the same lattice. The perfect cell's atoms hardly moved. The valence-band top is the perfect cell's highest level, moved by HSE06's step from its k-point to the true top, and the gap of 2.1 eV is HSE06's by our DFT code.", "At each structure's end our DFT code searched for a lower electronic state, with the net spin free. The atoms were held in that search, so it can miss a state that is lower only once they have moved. For the states that count it found none more than 0.03 eV lower.", "With r²SCAN, VASP also relaxed the states that are stable or nearly so in a larger supercell, of 128 atoms whose images lie 16.6 Å apart, and corrected them likewise. That changed their energies by 0.00 eV at +1. HSE06 wasn't run in that cell, and its energies at those charges are given the same changes. Any other charge takes the change of the nearest one that was repeated.", "As the Fermi level rises through the gap, the defect's charge goes from +1 to 0. (+1/0) is shallow: no deeper state of its electron was found, and a hydrogen-like model with a calculated band mass of 0.17 free-electron masses binds it by roughly 0.027 eV. No negative state was found to be stable in the gap.", "Counting from the valence-band top, the study from r²SCAN's energies, in the same gap, has (+1/0) shallow, about 0.027 eV from the conduction-band bottom by a hydrogen-like model.", "At a charge of +1, it has 4 S at 2.47 Å, where Cd had 4 S at 2.55 Å.", "In HSE06 some of the charge is in a band at a charge of 0, so that state is left out.", "The defect's own relaxation in HSE06 gained 0.00 eV at +1.", "Where Sc has a partly filled d or f shell, its levels are less sure, since its starting structures and spins come from semilocal functionals, and a hybrid too can misplace such a shell. At a charge of −1 the extra electrons spread widely from each of the search's usual starting structures that settled in PBEsol, whose conduction band lies too low. So four distorted starting structures were relaxed again at a k-point where that band lies 0.78 eV higher. None gave a settled structure with those electrons localised in the gap. A DX centre isn't ruled out.", "These further numbers aren't settled. A state at a charge of 0 isn't counted, since some of the charge is in a band. If it is counted, then by HSE06's own states, at +1 and 0, (+1/0) lies 0.63 eV inside the conduction band. The energy of so spread an electron depends on the cell. At its one k-point, the perfect crystal's lowest empty level lies 0.92 eV above the conduction-band bottom, and the electron gains up to 0.10 eV by exchange with itself.", "A shallow level's depth isn't the hybrid's own, since the model takes the mass and permittivity that the study in r²SCAN used."], "on DD-RSH-CAM": ["Our DFT code then relaxed the perfect cell and two of the defect's structures in DD-RSH-CAM, on the same lattice. The perfect cell's atoms hardly moved. The valence-band top is the perfect cell's highest level, moved by DD-RSH-CAM's step from its k-point to the true top, and the gap of 2.7 eV is DD-RSH-CAM's by our DFT code. DD-RSH-CAM's share of exact exchange falls from 100% at short range to 18% at long range, which is the inverse of the crystal's electronic permittivity, and is half way between at 0.4 Å.", "At each structure's end our DFT code searched for a lower electronic state, with the net spin free. The atoms were held in that search, so it can miss a state that is lower only once they have moved. For the states that count it found none more than 0.03 eV lower.", "With r²SCAN, VASP also relaxed the states that are stable or nearly so in a larger supercell, of 128 atoms whose images lie 16.6 Å apart, and corrected them likewise. That changed their energies by 0.00 eV at +1. DD-RSH-CAM wasn't run in that cell, and its energies at those charges are given the same changes. Any other charge takes the change of the nearest one that was repeated.", "As the Fermi level rises through the gap, the defect's charge goes from +1 to 0. (+1/0) is shallow: no deeper state of its electron was found, and a hydrogen-like model with a calculated band mass of 0.17 free-electron masses binds it by roughly 0.027 eV. No negative state was found to be stable in the gap.", "Counting from the valence-band top, the study from r²SCAN's energies, in HSE06's gap of 2.1 eV, has (+1/0) shallow, about 0.027 eV from the conduction-band bottom by a hydrogen-like model.", "At a charge of +1, it has 4 S at 2.45 Å, where Cd had 4 S at 2.55 Å.", "In DD-RSH-CAM some of the charge is in a band at a charge of 0, so that state is left out.", "The defect's own relaxation in DD-RSH-CAM gained 0.00 eV at +1.", "Where Sc has a partly filled d or f shell, its levels are less sure, since its starting structures and spins come from semilocal functionals, and a hybrid too can misplace such a shell. At a charge of −1 the extra electrons spread widely from each of the search's usual starting structures that settled in PBEsol, whose conduction band lies too low. So four distorted starting structures were relaxed again at a k-point where that band lies 0.78 eV higher. None gave a settled structure with those electrons localised in the gap. A DX centre isn't ruled out.", "These further numbers aren't settled. A state at a charge of 0 isn't counted, since some of the charge is in a band. If it is counted, then by DD-RSH-CAM's own states, at +1 and 0, (+1/0) lies 0.47 eV inside the conduction band. The energy of so spread an electron depends on the cell. At its one k-point, the perfect crystal's lowest empty level lies 0.96 eV above the conduction-band bottom, and the electron gains up to 0.29 eV by exchange with itself.", "A shallow level's depth isn't the hybrid's own, since the model takes the mass and permittivity that the study in r²SCAN used."]}, "run_times": ["HSE06 single point, with a search for lower states, in our DFT code (54 atoms): 143 s on 8 vCPUs (AMD EPYC).", "HSE06 relaxation, with a search for lower states, in our DFT code, 3 runs (54 atoms): 67 to 383 s each on 8 vCPUs (AMD EPYC, Intel Xeon).", "HSE06 band edges of the host in our DFT code (2 atoms): 5 s on 16 vCPUs (AMD EPYC).", "DD-RSH-CAM single point, with a search for lower states, in our DFT code (54 atoms): 201 s on 8 vCPUs (AMD EPYC).", "DD-RSH-CAM relaxation, with a search for lower states, in our DFT code, 3 runs (54 atoms): 152 to 634 s each on 8 vCPUs (AMD EPYC).", "DD-RSH-CAM band edges of the host in our DFT code (2 atoms): 7 s on 16 vCPUs (AMD EPYC).", "HSE06 single point of a reference in our DFT code, 2 runs (2 atoms): 17 to 18 s each on 8 vCPUs (AMD EPYC).", "r²SCAN single point, with a search for lower states, in our DFT code, 2 runs (54 atoms): 43 s each on 8 vCPUs (AMD EPYC).", "r²SCAN single point of a reference in our DFT code, 2 runs (2 atoms): 5 to 13 s each on 8 vCPUs (AMD EPYC)."]}